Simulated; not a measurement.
{"formula": "Li2PdIn", "space_group": "F-43m", "property": "orbital make-up of the electronic states", "method": {"name": "r²SCAN, with Löwdin's projections of the states", "program": "our DFT code", "known_error": "In our tests on 61 crystals, our DFT code and VASP agreed within 0.05 eV on a centre and 1 point on a share nine times in ten, but another choice of orbitals often changes a share by 10 to 60% of itself, and typically moves a centre by 0.1 eV, or by 0.3 for an early metal's d and 0.7 for a metal's p."}, "notes": ["Our DFT code projects the states on free atoms' orbitals, made orthogonal by Löwdin's method, and our own script averages over energy, so counts and shares are approximate.", "A shell's centre is the mean energy of the middle 80% of its filled states, over all its element's atoms, and its marks are the means around their 10% and 90% points. Its count includes its share of the bonds, so a formally empty shell has one too.", "Energies are from the Fermi level, and states are counted down to −12 eV, or −17 for In 5s and In 5p. A shell may have gaps between its marks, so its centre is a mean and needn't be a level. Weight in a distant band can pull a mark far out, and the centre too.", "Densities of states are of both spins, and are converged to about 5%, except beside narrow peaks and in dips. Those at the Fermi level are averaged over about 0.1 eV, so beside a steep edge they take in its tail.", "The rest of the states lies in shells that aren't named, such as most elements' outer s, or in no orbital, as between the atoms. Most metals' empty p shells aren't projected on, so their neighbours' counts and shares take in part of that weight.", "These states are calculated without spin–orbit coupling, which would split In 5p."], "values": {"filled_shells": {"Pd 4d": {"electrons_per_atom": 9.5, "centre_eV": -2.96, "lower_mark_eV": -3.7, "upper_mark_eV": -2.1}, "In 5s": {"electrons_per_atom": 1.3, "centre_eV": -5.76, "lower_mark_eV": -7.1, "upper_mark_eV": -1.6}, "In 5p": {"electrons_per_atom": 2.5, "centre_eV": -2.2, "lower_mark_eV": -3.9, "upper_mark_eV": -0.3}}, "states_at_the_fermi_level_per_eV_per_atom": 0.35, "mean_states_per_eV_per_atom_in_ranges_from_the_fermi_level": {"−1.5 to 0 eV": 0.31, "−0.3 to 0 eV": 0.37, "0 to 0.3 eV": 0.35, "0 to 1.5 eV": 0.3}, "shares_at_the_fermi_level_percent": {"In 5p": 61, "Pd 4d": 17, "In 5s": 5, "the rest": 18}, "states_at_the_fermi_level_per_eV_per_atom_of_its_element": {"Pd 4d": 0.24, "In 5s": 0.072, "In 5p": 0.86}}, "structure": {"cell": {"a": 6.356}, "sites": [["Li", "4a", 0, 0, 0], ["Li", "4c", 0.25, 0.25, 0.25], ["Pd", "4b", 0.5, 0.5, 0.5], ["In", "4d", 0.75, 0.75, 0.75]], "relaxed_in": "r²SCAN", "starting_structure": "a calculated one from the Materials Project"}, "ground_state": {"method": "r²SCAN", "program": "our DFT code", "energy_above_hull_meV_per_atom": 0, "magnetic_order": "none"}, "notes_on_the_results": {"notes": ["Within 1.5 eV of the Fermi level the density of states, per eV and atom and averaged over about 0.1 eV, is highest (0.38) at −0.35 eV. Within 1.5 eV of the Fermi level it is lowest (0.17) at −1.40 eV."]}, "run_times": {"this_property": ["Our DFT code, r²SCAN single point with density of states (4 atoms, 10×10×10 k-mesh, 18×18×18 k-mesh for the density of states): 11 s on 4 vCPUs (AMD EPYC)."]}}